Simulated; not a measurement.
{"formula": "InAlS2", "space_group": "C2/m", "property": "lattice thermal conductivity", "of": {"temperature_K": 300}, "method": {"name": "the phonons' Boltzmann equation with three-phonon, four-phonon and isotope scattering but none by electrons, and wave-like tunnelling between branches, on forces from r²SCAN+rVV10", "program": "The DFT code, phono3py 4.13 and FourPhonon 1.3, with our own scripts for the force constants", "known_error": "In our test of r²SCAN near 300 K on 7 crystals with such strongly damped phonons, it was typically a factor of 1.4 from the measured value, and mostly too low. None of those was a metal or a magnet, or held hydrogen."}, "notes": ["The crystal is taken as perfectly ordered, and any mixing of its elements on one kind of site, as in a solid solution, would usually lower the conductivity, and greatly if their masses differ widely.", "The conductivity is a mean over directions, for the perfect lattice as it is at 0 K, whether or not that survives to this temperature.", "The force constants were fitted to the forces in 178 randomly displaced supercells, without the long-range forces of Born charges, which need a gap.", "The strongest bonds set the cubic forces' share, which says little of a loosely held atom.", "The carriers' medians are weighted by the heat that each mode carries, and that of the free path needn't be the product of the other two. These medians follow whichever modes still carry the heat, so more scattering can raise them.", "The carriers' speed along a direction is only its part that way, and the figures that name no direction are of the mean.", "Branches are counted from the lowest at each wavevector.", "The phonons' mesh has 1,386 wavevectors, and a listed mode's share of the heat is that of all its equivalent wavevectors together. The modes nearest Γ also stand for the longer waves that the mesh misses, so their shares, and those of the lowest frequencies, depend on the mesh. The four-phonon rates are sampled at random, so the lifetime and share of a mode that is scattered mostly that way can be far off.", "Tunnelling between branches is in the conductivity, and is left out of the shares of the heat and of the medians.", "An element's sites are numbered in the order in which the structure lists them.", "The heat capacity and the diffusivity too are the vibrations' alone.", "The supercells' electrons are smeared by 0.2 eV, which weakens any anomaly that comes from the Fermi surface.", "Wavevectors q are in the reciprocal axes of the conventional cell."], "caution": "Some of these results are doubtful; see the notes after them.", "values": {"conductivity_W_per_m_K": 2.2, "conductivity_by_axis_W_per_m_K": {"a": 1.1, "b": 4.5, "c": 1.1}, "isotopically_pure_conductivity_W_per_m_K": 2.2, "conductivity_in_100_nm_grains_W_per_m_K": 1.8, "conductivity_by_axis_within_one_100_nm_grain_W_per_m_K": {"a": 0.73, "b": 3.8, "c": 0.74}, "frequency_below_which_heat_is_carried_in_100_nm_grains_cm-1": {"50%": 98, "90%": 324}, "percent_of_heat_by_the_lowest_three_branches_in_100_nm_grains": 29, "lattice_thermal_diffusivity_mm2_per_s": 1.5, "isochoric_heat_capacity_MJ_per_m3_K": 1.47, "heat_carriers": {"median_free_path_nm": 6.9, "median_speed_km_per_s": 2.4, "median_lifetime_ps": 2.8, "percent_of_heat_capacity_that_carries_half_the_heat": 3.1}, "heat_carriers_along_the_best_direction": {"median_speed_km_per_s": 2.7, "median_lifetime_ps": 1.6, "percent_of_heat_capacity_that_carries_half_the_heat": 3.2}, "heat_carriers_along_the_worst_direction": {"median_speed_km_per_s": 1.4, "median_lifetime_ps": 13, "percent_of_heat_capacity_that_carries_half_the_heat": 0.23}, "frequency_below_which_heat_is_carried_cm-1": {"50%": 70, "90%": 291}, "percent_of_heat_by_frequency_cm-1": {"0 to 50": 40, "50 to 100": 20, "100 to 150": 10, "150 to 200": 7, "200 to 250": 7, "250 to 300": 7, "300 to 350": 3, "350 to 400": 2, "over 400": 4}, "percent_of_heat_by_branch": {"1": 17, "2": 14, "3": 11, "4": 4, "5": 8, "6": 8, "7 to 24": 40}, "modes_that_carry_the_most_heat": [{"branch": 2, "at": "q = (1/7, 0, 0)", "equivalent_wavevectors": 2, "frequency_cm-1": 12, "speed_km_per_s": 2.5, "lifetime_ps": 160, "percent_of_heat": 2.4}, {"branch": 1, "at": "q = (0, 0, 1/9)", "equivalent_wavevectors": 2, "frequency_cm-1": 9, "speed_km_per_s": 1.6, "lifetime_ps": 280, "percent_of_heat": 2.3}, {"branch": 2, "at": "q = (0, 1/11, 0)", "equivalent_wavevectors": 2, "frequency_cm-1": 14, "speed_km_per_s": 2.6, "lifetime_ps": 92, "percent_of_heat": 1.8}, {"branch": 1, "at": "q = (0, 1/11, 0)", "equivalent_wavevectors": 2, "frequency_cm-1": 8, "speed_km_per_s": 1.6, "lifetime_ps": 240, "percent_of_heat": 1.7}, {"branch": 3, "at": "q = (1/7, 1/11, 0)", "equivalent_wavevectors": 4, "frequency_cm-1": 31, "speed_km_per_s": 3.9, "lifetime_ps": 23, "percent_of_heat": 1.6}, {"branch": 1, "at": "q = (1/7, 0, −1/9)", "equivalent_wavevectors": 2, "frequency_cm-1": 15, "speed_km_per_s": 2.1, "lifetime_ps": 120, "percent_of_heat": 1.3}, {"branch": 3, "at": "q = (0, 1/11, 0)", "equivalent_wavevectors": 2, "frequency_cm-1": 27, "speed_km_per_s": 4.5, "lifetime_ps": 23, "percent_of_heat": 1.3}, {"branch": 3, "at": "q = (0, 1/11, 1/9)", "equivalent_wavevectors": 4, "frequency_cm-1": 31, "speed_km_per_s": 3.6, "lifetime_ps": 20, "percent_of_heat": 1.2}], "heat_capacity_weighted_anharmonic_linewidth_percent_of_frequency": 4.5, "cubic_forces_at_classical_thermal_displacements_percent_of_harmonic": 19, "four_phonon_percent_of_heat_carrying_phonons_scattering": 21, "tunnelling_percent_of_conductivity": 9}, "structure": {"cell": {"a": 10.405, "b": 5.781, "c": 6.611, "beta": 92.89}, "sites": [["In", "4i", 0.2314, 0, 0.5504], ["Al", "4g", 0, 0.2536, 0], ["S", "4i", 0.0075, 0, 0.7415], ["S", "4i", 0.3351, 0, 0.9601]], "relaxed_in": "r²SCAN+rVV10", "starting_structure": "a calculated one from the Alexandria database"}, "ground_state": {"method": "r²SCAN+rVV10", "program": "dft", "energy_above_hull_meV_per_atom": 61, "magnetic_order": "none"}, "notes_on_the_results": {"notes": ["In r²SCAN+rVV10 the crystal has no gap, or one of under 0.1 eV. Heat that electrons carry, which is most of a good metal's, is left out, and so is their scattering of phonons. In our test, InAs, InSb and black phosphorus, whose calculated gaps are under 0.1 eV, came within 13% of their measured conductivities. Cu, TiC and θ-TaN came within 15% of the lattice's part in published calculations that have that scattering, but W was 4 times as high. Al was about 2 to 3.5 times as high as published even without it. TiN, HfN, TaC and NbC, which were checked for their high values, were 4 to 9 times as high as published lattice parts.", "The conductivity would be 30% higher without four-phonon scattering, and 1% lower in the relaxation-time approximation.", "Our own correction for the longest sound waves, which phono3py's mesh samples poorly, gives 8% of the conductivity.", "The grains' walls are taken to scatter every phonon. The conductivity in grains includes 0.19 W/(m K) of tunnelling, which was calculated again with the walls' scattering added to the modes' widths. The values by axis within one grain include tunnelling.", "Tunnelling isn't calculated again for the mean values without four-phonon scattering and with one isotope of each element, but is held at 0.19 W/(m K).", "By the fitted force constants, the lowest optical mode at Γ is 51 cm⁻¹, moving the atoms mostly along b, with 44% of its kinetic energy on In, 38% on S (19% on S2 and 19% on S1) and 17% on Al; and the lowest mode of the waves that double the cell, at q = (0, 0, 1/2), is 31 cm⁻¹, moving the atoms mostly along b, with 100% of its kinetic energy on In. Under 40 cm⁻¹ the fit can be off by tens of cm⁻¹, and can hide a weak instability. A mode can be low because its atoms are heavy, so these shares needn't show which atom is held most loosely.", "At 300 K its phonons are strongly damped. Heat then also shifts their frequencies, which is left out, and can change the value by a third or more.", "A separate calculation of its harmonic spectrum, by frozen waves, found no imaginary mode at its own wavevectors.", "The remaining notes are on the crystal's structure and ground state.", "The crystal lies 61 meV per atom above another structure of this formula, one from OQMD in space group I4/mcm."]}, "run_times": {"this_property": ["Drawing of randomly displaced supercells: 1 s on 4 vCPUs (AMD EPYC).", "r²SCAN+rVV10 single point, 182 runs: from 6 s (24 atoms, 3×3×3 k-mesh) to 27 s (40 atoms, 30 k-points) on 16 vCPUs, summing to 36 min.", "phono3py and FourPhonon, phonon Boltzmann transport with three-phonon scattering and randomly sampled four-phonon processes, after a fit of force constants to given forces (8 atoms, 1,386 three-phonon q-points): 5.5 min on 16 vCPUs (AMD EPYC).", "Together these used 11 vCPU-hours."]}}